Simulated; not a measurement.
{"material": "amorphous SiO₂/largely crystalline HfO₂ with an oxide layer of 75% Tc and 25% Be", "family": "dipole layers between amorphous silica and largely crystalline hafnia", "design": {"dopant": "Be", "codopant": "Tc", "share": 75}, "added_cations_1e14_per_cm2": {"Be": 1.81, "Tc": 5.44}, "method": "Learned potentials made this structure. NEP89 quenched the two films, and PET-MAD relaxed them, and then, with every mass set to 25 u, melted the middle of the stack at 5000 K, held it at 3200 K for 4.5 ps, cooled it to 1400 K in 9 ps and then to 100 K, and relaxed it. r²SCAN at 500 eV (PAW, Γ point, dipole correction) then relaxed it for up to 12 steps, towards 0.12 eV/Å. Atoms tagged 0 stayed where the potentials put them, and those tagged 2 moved as one body. The undoped stacks' and crystalline oxides' values were calculated beforehand in the DFT code, with the same PAW files. A threshold shift is the vacuum step of a blank, which is the same stack with a layer of HfO₂, less this stack's. In trials with Tc alone, no chain of bonds joined the silica to the hafnia in 8 of 11 cells. The shift of such a cell is that of two separate faces with the oxide between them, and not of a bonded gate stack.", "check_against_measurements": "This method missed its check: for six elements, differences between mean shifts were 0.32 V off, where 0.25 was allowed and predicting no change gives 0.44. That supports a large change's direction, and not its size. The other quantities are unchecked. No measured shift was compared for Be. No measured shift was compared for Tc.", "limits": "There is no silicon channel, gate metal or fixed charge, and the layer was put at the interface by hand. The potentials have no explicit long-range electrostatics. PET-MAD's energies favour large dipoles more than r²SCAN's do, so it probably exaggerates differences between layers. The slab's free faces can set its gap. The melt's height is fixed by an assumed volume for each oxide, which the added thickness mostly repeats.", "note": "This is one small glass. Its step scatters from glass to glass by 0.6 to 1.2 V, depending on the layer, so only the mean of many is a prediction. A state's shares are as the DFT code divides it among the atoms, and another division would give other shares.", "zero_of_the_shifts": "The blank only adds HfO₂ to HfO₂, which should shift nothing, yet its vacuum step lies 0.26 ± 0.05 V from that of the stack with no layer, for an unknown cause. So the zero of these shifts is unsure by about that much, and those from the blank were mostly more negative than the measured ones.", "r2SCAN": {"vacuum_step_hafnia_less_silica_eV": -2.289, "slab_gap_eV": 0.617, "highest_filled_state_shares": {"O": 0.93, "Si": 0.0, "Hf": 0.05, "Be": 0.02, "Tc": 0.01}, "lowest_empty_state_shares": {"O": 0.44, "Si": 0.0, "Hf": 0.04, "Be": 0.0, "Tc": 0.53}, "threshold_shift_V": 0.29, "largest_force_left_eV_per_angstrom": 0.086, "dopants": {"Be": {"effective_coordination_number": 3.64, "oxygen_bond_angstrom": 1.606, "share_of_its_oxygens_on_Si": 0.0, "share_of_its_oxygens_on_Hf": 0.62}, "Tc": {"effective_coordination_number": 4.02, "oxygen_bond_angstrom": 1.727, "share_of_its_oxygens_on_Si": 0.0, "share_of_its_oxygens_on_Hf": 0.4}}, "Si_O_Si_bridges": 48, "oxygens_on_one_Si": 0, "O_O_bonds": 0}, "HSE06_on_that_structure": {"vacuum_step_hafnia_less_silica_eV": -2.279, "slab_gap_eV": 1.504}, "structure_from_the_learned_potentials": {"cell_angstrom": [10.5, 10.5, 31.0], "elements": "O O O O Si O O Si O O O Si O O Si O O Si O O O O O O O O O O Si O Si O Si O O Si O Si O O O O Si O Si O O Si O O Si Si Si O O Si O O O O O Si Si O Si Si O Si Si Si O O O O O O O O O O O Hf Hf O Hf Hf O O O O O O O O O O O O O Hf O Hf O Hf O O O Hf O O O O Hf O O O O O Hf O Hf O Hf Hf Hf Hf Hf Hf Hf Hf O O O Hf Hf O O Hf O O O Hf O Hf Be O O O O Tc O O O Tc O O O O O O Tc O Be O Tc O O O Tc O O O O Tc O", "tags": "1011110101001111001100110100100110001000100101010101011100000001010010011121111122212121112221212222221212111222111122121121111121221222222211121111111111111111111111111111111", "positions_angstrom": [[1.314, 1.929, 9.846], [8.316, 8.392, 5.362], [4.84, 3.964, 11.621], [1.302, 0.359, 11.964], [1.443, 1.901, 11.484], [8.763, 4.705, 12.112], [6.318, 6.711, 5.184], [4.43, 2.388, 11.497], [1.421, 1.264, 5.438], [6.615, 0.597, 10.048], [6.534, 1.057, 5.863], [5.37, 5.598, 5.875], [4.526, 9.414, 10.263], [4.393, 5.068, 9.418], [8.536, 8.867, 11.423], [0.21, 2.831, 11.996], [9.181, 1.003, 5.504], [1.27, 0.757, 8.735], [7.738, 10.104, 12.146], [8.172, 2.142, 11.624], [0.269, 9.429, 5.638], [5.67, 9.144, 5.67], [8.108, 7.43, 12.057], [3.303, 7.439, 9.042], [2.613, 5.385, 7.479], [6.662, 5.616, 10.826], [7.86, 4.992, 8.04], [8.038, 2.604, 7.22], [5.072, 5.378, 10.858], [3.978, 0.631, 5.638], [2.709, 4.539, 6.094], [9.108, 6.173, 9.981], [3.658, 8.047, 10.524], [3.137, 3.019, 6.392], [5.168, 0.045, 7.936], [8.206, 8.943, 8.263], [1.142, 9.858, 9.528], [0.126, 0.5, 6.021], [1.202, 4.577, 5.502], [2.591, 0.856, 7.808], [2.892, 2.378, 12.04], [9.595, 8.329, 7.684], [6.825, 8.054, 5.945], [4.413, 6.822, 11.324], [2.78, 1.459, 6.307], [4.303, 1.618, 10.034], [8.992, 4.563, 5.7], [8.158, 5.995, 11.308], [10.44, 6.802, 5.71], [4.143, 0.269, 18.665], [10.389, 5.257, 6.183], [1.093, 9.492, 11.121], [3.793, 6.082, 8.319], [10.141, 8.957, 11.543], [9.403, 3.616, 9.803], [7.047, 0.98, 11.57], [3.939, 5.173, 5.207], [8.042, 10.459, 7.697], [7.034, 8.044, 7.574], [0.086, 0.824, 7.634], [4.993, 6.322, 7.276], [9.786, 8.22, 6.069], [7.77, 4.099, 6.69], [8.146, 8.88, 9.848], [9.235, 4.966, 8.909], [5.106, 0.27, 9.537], [6.305, 4.276, 6.032], [5.329, 0.082, 6.313], [9.268, 3.316, 11.409], [7.97, 1.132, 6.585], [10.423, 5.112, 7.817], [2.303, 8.433, 11.334], [10.219, 4.77, 19.974], [5.004, 2.266, 20.05], [5.732, 6.972, 25.762], [0.721, 6.774, 18.627], [4.677, 8.61, 20.43], [1.9, 3.529, 21.936], [4.841, 5.351, 20.026], [8.192, 0.182, 18.107], [8.495, 1.721, 24.0], [1.775, 8.718, 25.388], [4.361, 10.469, 24.289], [7.723, 6.468, 17.953], [9.608, 3.471, 24.289], [8.742, 3.383, 20.463], [5.773, 5.215, 23.806], [1.195, 4.375, 17.665], [2.542, 3.032, 15.551], [7.245, 3.501, 21.95], [8.174, 6.967, 25.814], [2.922, 10.468, 25.813], [3.246, 5.219, 24.001], [5.463, 7.235, 18.375], [0.481, 6.97, 25.76], [8.59, 3.071, 18.135], [5.732, 3.468, 25.764], [0.524, 8.717, 23.803], [2.922, 3.468, 25.816], [1.774, 5.218, 25.388], [8.173, 10.468, 25.813], [7.027, 8.717, 25.39], [6.007, 1.92, 17.57], [1.775, 1.716, 25.389], [2.241, 5.22, 19.99], [0.523, 5.219, 23.802], [7.195, 10.456, 21.926], [0.717, 8.621, 21.644], [10.148, 9.06, 19.719], [3.245, 1.72, 24.0], [8.497, 8.718, 23.999], [8.494, 5.219, 23.998], [6.194, 8.652, 21.703], [9.871, 3.511, 22.176], [4.622, 3.545, 22.153], [2.203, 8.591, 20.065], [8.173, 3.47, 25.816], [5.773, 1.71, 23.806], [3.419, 6.98, 20.552], [0.522, 1.71, 23.804], [3.39, 3.477, 20.514], [1.972, 6.926, 21.932], [7.025, 1.717, 25.39], [6.13, 5.239, 21.744], [3.388, 10.288, 20.382], [0.703, 5.254, 21.726], [0.906, 1.684, 21.711], [8.642, 0.037, 20.462], [4.36, 3.47, 24.293], [6.072, 1.76, 21.685], [2.922, 6.968, 25.814], [5.773, 8.716, 23.806], [4.599, 6.8, 22.192], [9.611, 10.469, 24.287], [7.025, 5.218, 25.391], [3.245, 8.718, 23.999], [0.482, 3.47, 25.758], [4.36, 6.97, 24.29], [5.733, 10.47, 25.762], [0.481, 10.469, 25.76], [3.549, 8.031, 16.338], [7.19, 8.448, 17.98], [2.411, 1.717, 20.31], [9.611, 6.969, 24.287], [4.698, 1.668, 18.605], [4.623, 0.172, 22.031], [3.536, 2.939, 18.19], [5.549, 6.816, 14.895], [4.501, 9.224, 14.052], [0.869, 6.194, 14.868], [1.824, 10.356, 21.884], [8.084, 1.734, 15.826], [7.509, 1.708, 20.157], [7.718, 1.749, 17.451], [5.749, 4.597, 17.293], [7.127, 6.923, 21.734], [10.004, 1.691, 20.262], [0.059, 4.734, 15.181], [9.157, 8.532, 17.33], [0.335, 6.782, 13.377], [2.083, 2.963, 17.153], [7.242, 4.798, 19.838], [0.886, 5.206, 19.006], [9.828, 10.303, 22.102], [4.916, 8.296, 15.393], [6.192, 9.159, 16.402], [7.342, 8.983, 19.876], [5.648, 1.546, 12.251], [6.232, 5.596, 18.512], [1.352, 9.456, 17.516], [2.529, 5.871, 14.75], [9.992, 6.964, 22.127], [0.565, 7.388, 16.155], [0.248, 8.349, 18.062], [1.132, 1.602, 17.372]]}, "structure_after_r2SCAN": {"cell_angstrom": [10.5, 10.5, 31.0], "elements": "O O O O Si O O Si O O O Si O O Si O O Si O O O O O O O O O O Si O Si O Si O O Si O Si O O O O Si O Si O O Si O O Si Si Si O O Si O O O O O Si Si O Si Si O Si Si Si O O O O O O O O O O O Hf Hf O Hf Hf O O O O O O O O O O O O O Hf O Hf O Hf O O O Hf O O O O Hf O O O O O Hf O Hf O Hf Hf Hf Hf Hf Hf Hf Hf O O O Hf Hf O O Hf O O O Hf O Hf Be O O O O Tc O O O Tc O O O O O O Tc O Be O Tc O O O Tc O O O O Tc O", "tags": "1011110101001111001100110100100110001000100101010101011100000001010010011121111122212121112221212222221212111222111122121121111121221222222211121111111111111111111111111111111", "positions_angstrom": [[1.314, 1.932, 9.843], [8.316, 8.392, 5.362], [4.866, 3.961, 11.614], [1.306, 0.371, 11.966], [1.45, 1.91, 11.471], [8.736, 4.691, 12.111], [6.318, 6.711, 5.184], [4.445, 2.39, 11.484], [1.421, 1.264, 5.438], [6.62, 0.577, 10.052], [6.534, 1.057, 5.863], [5.37, 5.598, 5.875], [4.527, 9.414, 10.255], [4.393, 5.07, 9.422], [8.552, 8.861, 11.422], [0.217, 2.844, 11.987], [9.181, 1.003, 5.504], [1.27, 0.757, 8.735], [7.756, 10.096, 12.153], [8.184, 2.122, 11.614], [0.269, 9.429, 5.638], [5.67, 9.144, 5.67], [8.137, 7.421, 12.075], [3.299, 7.436, 9.049], [2.613, 5.385, 7.479], [6.661, 5.644, 10.805], [7.86, 4.992, 8.04], [8.038, 2.604, 7.22], [5.076, 5.382, 10.853], [3.978, 0.631, 5.638], [2.709, 4.539, 6.094], [9.118, 6.17, 9.989], [3.662, 8.049, 10.519], [3.137, 3.019, 6.392], [5.168, 0.045, 7.936], [8.206, 8.943, 8.263], [1.144, 9.863, 9.539], [0.126, 0.5, 6.021], [1.202, 4.577, 5.502], [2.591, 0.856, 7.808], [2.901, 2.393, 12.018], [9.595, 8.329, 7.684], [6.825, 8.054, 5.945], [4.402, 6.818, 11.329], [2.78, 1.459, 6.307], [4.318, 1.616, 10.03], [8.992, 4.563, 5.7], [8.155, 5.991, 11.3], [10.44, 6.802, 5.71], [4.512, -0.62, 18.076], [10.389, 5.257, 6.183], [1.104, 9.498, 11.124], [3.793, 6.082, 8.319], [10.16, 8.945, 11.568], [9.396, 3.617, 9.804], [7.055, 0.966, 11.566], [3.939, 5.173, 5.207], [8.042, 10.459, 7.697], [7.034, 8.044, 7.574], [0.086, 0.824, 7.634], [4.993, 6.322, 7.276], [9.786, 8.22, 6.069], [7.77, 4.099, 6.69], [8.162, 8.872, 9.854], [9.235, 4.966, 8.909], [5.113, 0.264, 9.53], [6.305, 4.276, 6.032], [5.329, 0.082, 6.313], [9.263, 3.309, 11.4], [7.97, 1.132, 6.585], [10.423, 5.112, 7.817], [2.32, 8.448, 11.353], [10.617, 3.862, 19.355], [5.377, 1.37, 19.466], [6.132, 6.074, 25.177], [1.113, 5.977, 18.164], [5.074, 7.706, 19.835], [2.287, 2.64, 21.359], [5.281, 4.534, 19.395], [8.449, -0.68, 17.514], [8.894, 0.823, 23.414], [2.174, 7.82, 24.803], [4.761, 9.571, 23.704], [8.132, 5.676, 17.291], [10.008, 2.573, 23.704], [9.165, 2.468, 19.859], [6.172, 4.318, 23.221], [1.606, 3.67, 17.0], [2.827, 2.11, 14.974], [7.633, 2.651, 21.299], [8.574, 6.069, 25.229], [3.322, 9.571, 25.228], [3.645, 4.321, 23.416], [5.838, 6.384, 17.727], [0.881, 6.073, 25.175], [8.95, 2.165, 17.515], [6.132, 2.57, 25.179], [0.924, 7.819, 23.218], [3.322, 2.57, 25.231], [2.174, 4.32, 24.803], [8.573, 9.57, 25.227], [7.426, 7.82, 24.804], [6.317, 1.086, 16.977], [2.174, 0.818, 24.803], [2.637, 4.33, 19.401], [0.922, 4.321, 23.217], [7.6, 9.571, 21.347], [1.109, 7.732, 21.071], [10.501, 8.159, 19.15], [3.645, 0.822, 23.415], [8.896, 7.82, 23.414], [8.894, 4.322, 23.413], [6.572, 7.786, 21.121], [10.258, 2.607, 21.578], [5.016, 2.666, 21.56], [2.602, 7.709, 19.544], [8.573, 2.572, 25.231], [6.172, 0.813, 23.221], [3.794, 6.094, 19.99], [0.922, 0.812, 23.219], [3.757, 2.576, 19.943], [2.358, 6.016, 21.37], [7.425, 0.819, 24.805], [6.514, 4.378, 21.172], [3.786, 9.39, 19.811], [1.083, 4.365, 21.142], [1.295, 0.777, 21.138], [9.027, -0.852, 19.886], [4.759, 2.572, 23.707], [6.466, 0.882, 21.091], [3.322, 6.07, 25.229], [6.173, 7.818, 23.221], [4.988, 5.904, 21.61], [10.011, 9.572, 23.702], [7.425, 4.32, 24.805], [3.645, 7.821, 23.414], [0.882, 2.573, 25.173], [4.76, 6.073, 23.704], [6.132, 9.572, 25.177], [0.881, 9.571, 25.175], [3.775, 7.649, 15.369], [7.527, 7.698, 17.366], [2.801, 0.816, 19.753], [10.01, 6.071, 23.702], [5.049, 0.782, 18.032], [5.043, -0.738, 21.442], [3.847, 2.09, 17.627], [5.8, 6.353, 14.052], [5.12, 8.945, 13.361], [1.114, 5.458, 14.356], [2.23, 9.467, 21.329], [8.356, 0.863, 15.194], [7.899, 0.821, 19.577], [8.022, 0.888, 16.822], [6.186, 3.783, 16.716], [7.515, 6.048, 21.116], [10.396, 0.787, 19.668], [0.08, 4.151, 14.62], [9.499, 7.796, 16.748], [0.689, 6.223, 12.919], [2.403, 2.166, 16.581], [7.656, 3.95, 19.16], [1.29, 4.372, 18.421], [10.231, 9.424, 21.513], [5.27, 7.848, 14.624], [6.502, 8.463, 15.847], [7.706, 8.102, 19.27], [5.659, 1.543, 12.25], [6.695, 4.815, 17.913], [1.714, 8.652, 17.106], [2.708, 4.92, 14.254], [10.383, 6.065, 21.534], [0.96, 6.634, 15.733], [0.587, 7.483, 17.455], [1.37, 0.892, 16.907]]}, "run_times": ["melt and quench of 2 cells with the learned potential PET-MAD, 64 runs (175 atoms): 2,237 to 7,540 s each on 4 vCPUs (AMD EPYC, Intel Xeon).", "r²SCAN relaxation, 126 runs (175 atoms): 213 to 1,659 s each on 16 vCPUs (AMD EPYC, Intel Xeon).", "HSE06 single point, 3 runs (175 atoms): 982 to 1,616 s each on 16 vCPUs (AMD EPYC, Intel Xeon)."]}